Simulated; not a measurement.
{"formula": "AgCuS", "space_group": "Pnma", "property": "point defect", "of": {"defect": "Sm on Ag's site"}, "method": {"name": "r²SCAN supercell at one k-point, searched from several starting structures in PBEsol, corrected for its size, and set against HSE06's band edges, with the 4f electrons of Sm held in the core, as many as Sm³⁺ has", "program": "VASP 6.6.1, with our DFT code for the band edges and the permittivity, and pydefect 0.10.1 for the correction", "known_error": "This sort of defect wasn't checked systematically, but donors' levels deeper than 0.1 eV were 0.4 eV from measured ones on average, and anion vacancies' 0.6 eV; any level at which the 4f shell of Sm gains or loses an electron is missing, and so is any charge that needs one; formation energies were 0.5 eV off for Schottky and Frenkel pairs, nearly all in halides, and a like calculation of neutral oxygen vacancies was 0.8 eV off."}, "notes": ["Charges from +2 to 0 were calculated, in a supercell of 48 atoms whose images lie 10.3 Å apart. There, at one mean-value k-point, away from Γ, VASP relaxed twelve defect structures with PBEsol, and then, with r²SCAN, the best at each charge that the defect held. A relaxation stops, often at its first step in the second functional, once it is predicted to gain under 4 meV more in the first or 8 meV in the second, and that gain is counted. One that runs out of steps may have up to 50 meV left. The size correction (after Kumagai and Oba) uses a static permittivity of 12 to 22 by axis. Of two sites it is on the one that is lowest at a charge of +2, by 0.00 eV in PBEsol. Its other charges were started only there, and on another site its levels may differ.", "Aligned by the mean electrostatic potential, HSE06's valence-band top lies 0.68 eV below r²SCAN's, and its conduction-band bottom 0.12 eV below r²SCAN's, whose gap is 0.66 eV with the supercell's settings. Unless it is said below, a deep level stays put while those edges move, so its depth changes by that edge's shift.", "Only the nearest neighbours are listed, so longer bonds may be left out.", "The remaining notes are on the crystal's structure and ground state.", "A measured crystal that otherwise matches it is reported with a distortion to a lower symmetry, which the calculated one lacks.", "r²SCAN puts Cu's and Ag's filled d levels too high, so such a compound's gap is typically 0.6 to 1.1 eV too narrow, and can close."], "caution": "Some of these results are doubtful; see the notes after them.", "values": {"host_band_gap_eV": 1.22, "stable_charges": [2, 1, 0], "further_charges_may_be_stable": true, "transition_levels": [{"charges": "+2/+1", "above_valence_band_eV": 0.71, "below_conduction_band_eV": 0.51}, {"charges": "+1/0", "above_valence_band_eV": 0.96, "below_conduction_band_eV": 0.26}], "formation_energy_with_fermi_level_at_valence_band_top_eV": {"+2": 1.91, "+1": 2.63, "0": 3.59}, "formation_energy_with_fermi_level_in_mid_gap_eV": 3.14, "growth_for_these_energies": {"favours_the_defect": "most", "chemical_potentials_from_elements_at_0_K_eV": {"Sm": -5.48, "Ag": 0.0}, "in_equilibrium_with": ["the phases into which the crystal would decompose, in its place", "elemental Ag", "solid Cu₃S₂ (structure by analogy)", "solid CuS from our own calculations", "solid SmCuS₂ from the Materials Project"]}, "unpaired_electrons_outside_4f_shells": {"+2": 0, "+1": 1, "0": 0}}, "structure": {"cell": {"a": 8.156, "b": 3.98, "c": 6.577}, "sites": [["Ag", "4c", 0.0127, 0.25, 0.1787], ["Cu", "4c", 0.24, 0.25, 0.8015], ["S", "4c", 0.2268, 0.25, 0.4519]], "relaxed_in": "r²SCAN", "starting_structure": "a measured one from the Crystallography Open Database"}, "ground_state": {"method": "r²SCAN", "program": "our DFT code", "energy_above_hull_meV_per_atom": 17, "magnetic_order": "none"}, "notes_on_the_results": {"notes": ["At a charge of +1 the electron has a wide orbital made of the band's own states, so that electron's energy is counted from the conduction-band bottom, and moves with it from r²SCAN to HSE06.", "At a charge of +2, it has 4 S at 2.69 to 2.87 Å and 5 Cu at 2.98 to 3.21 Å, where Ag had 2 S at 2.50 Å and 5 Cu at 2.87 to 3.10 Å, and lies 0.4 Å off the site. At a charge of +1, with one unpaired electron, it has 4 S at 2.71 to 2.87 Å, 5 Cu at 2.97 to 3.20 Å and 2 Ag at 3.26 to 3.31 Å, where Ag had 2 S at 2.50 Å, 5 Cu at 2.87 to 3.10 Å and 2 Ag at 3.09 Å, and lies 0.4 Å off the site. At a charge of 0, it has 4 S at 2.72 to 2.82 Å, 4 Cu at 2.95 to 3.26 Å and 2 Ag at 3.29 Å, where Ag had 2 S at 2.50 Å, 4 Cu at 2.87 to 2.95 Å and 2 Ag at 3.09 Å, and lies 0.5 Å off the site, and one Cu atom has moved 0.8 Å away from the defect's site.", "The competing phases have Sm only as trivalent, so a real phase with another valence could raise the defect's least cost. These energies put the crystal 17 meV per atom above its competing phases of other formulas, which is within the functional's error, so it is taken as level with them, which narrows the chemical potentials' range or fixes them.", "The following capture's numbers are only for information, and aren't settled, since a carrier has a wide orbital, which so small a cell confines. At a charge of +1 the defect can capture a hole from the valence-band top, which frees 0.71 eV. The atoms then move, by 7.1 amu^½ Å in mass-weighted distance, and give 0.17 eV to phonons, so the emission peaks at 0.54 eV. By the forces that set off that motion, the phonons' mean energy is 13 meV, and so the Huang–Rhys factor is 13. That makes the band 0.11 eV wide at half its height in the cold, and 0.22 eV at 300 K. The two states' parabolas cross 0.43 eV up, which is the classical barrier to capture without light. Any error in HSE06's gap passes into these energies.", "The 4f electrons of Sm are held in the core, so any band edge, level or trapping that they would bring is left out. No run was made at a negative charge, since the search stops where PBEsol shows no level of the defect's own for more electrons, so such a state isn't ruled out.", "The remaining notes are on the crystal's structure and ground state.", "The crystal's relaxation began in space group Pmc2_1 with 12 atoms in the primitive cell, and ended within 0.03 Å of the higher symmetry of space group Pnma."]}, "run_times": {"this_property": ["Our DFT code, r²SCAN single point, 2 runs (12 atoms): 11 s (54 k-points) and 27 s (200 k-points) on 4 vCPUs (AMD EPYC).", "Our DFT code, HSE06 single point with band energies (12 atoms, 72 k-points, bands at 2 k-points): 1.9 min on 16 vCPUs (AMD EPYC).", "Our DFT code, r²SCAN single point with band energies (12 atoms, 108 k-points, bands at 4 k-points): 17 s on 4 vCPUs (AMD EPYC).", "Our DFT code, r²SCAN DFPT Γ-point phonons, permittivity and Born charges with their ground state (12 atoms, 200 k-points, further k-points of its own for the field's response): 2.9 min on 16 vCPUs (AMD EPYC).", "pydefect, finite-size charge corrections, 11 runs: 2 to 3 s each on 4 vCPUs, summing to 25 s.", "Its runs, timed or not, include those on the perfect crystal, and any on an element, but not those behind its hull of competing phases."]}}